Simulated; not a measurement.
{"material": "AlN with Sc on 16.7% of the cation sites, as a (0001) film at +3% biaxial strain", "series": ["AlN with n Sc on cation sites, in a cell of 48 formula units, as a film at +3% strain: the number n changes", "AlN with 8 Sc on cation sites, in a cell of 48 formula units, as a film: the strain changes", "AlN with 8 X on cation sites, in a cell of 48 formula units, as a film at +3% strain: the element X changes"], "method": "Plane-wave PAW DFT in our DFT code, with static nuclei, in a neutral periodic cell of 48 formula units, Al40Sc8N48. Structures were searched with the learned potential PET-MAD, which also proposed the steps, and relaxed on r²SCAN+rVV10's forces at the k-point (¼, ¼, ¼). Values in r²SCAN, PBEsol and LDA are each relaxed again in that functional, on its own lattice, and HSE06's are single points on the r²SCAN+rVV10 structures. Energies, gaps and charges are taken on four k-points that include Γ, after a search for lower electronic states, which also tries spin in the main method, and in the others if the gap is narrow. A gap is between the last filled and the first empty level there, a defect's included. The smooth cutoff is centred at 570 eV, or 510 eV in HSE06. The film is a bulk cell with no surfaces, whose plane is held at this strain from the same composition's stress-free wurtzite phase (positive is tensile). Its height is free. The cations are in one fixed quasi-random arrangement. Coordinations are Hoppe's effective ones, with their weighted bond lengths. The layered structure is the wurtzite's own cell, relaxed with each column's mean buckling held at zero, so it needn't be a minimum. Two cells' levels are lined up by the mean electrostatic potential at their N atoms. There is no vibrational, surface or interface energy.", "known_errors": ["The checks against measurements give mean differences, for r²SCAN+rVV10 unless another method is named. Our marks were set beforehand. A value's is in brackets, and changes between compositions or stresses have to be within 50% of their size, with 80% going the right way.", "The lattice constant a, against AlScN and GaScN films: 0.8% off on 13 values (mark 1%); the changes are 31% off; 9 of 9 go the right way. This met our marks.", "The ratio c/a, against AlScN, AlBN, GaScN and ZnMgO films: 0.9% off on 20 values (mark 1.5%); the changes are 33% off; 12 of 12 go the right way. This met our marks.", "The HSE06 gap, against AlScN, AlBN, AlYN and ZnMgO films: 12% off on 13 values (mark 10%); the changes are 39% off; 7 of 8 go the right way. This missed our marks.", "The dopant's share past which rock salt is lower than wurtzite, against where it first appears in films: 33% off on 4 values (mark 25%). This missed our marks. It's 49% against 35 to 40% in AlScN, 37% against 58% in ZnMgO, and 19% against 30% in AlCrN.", "Other dopants weren't checked, nor the effects of vacancies or strain.", "VASP's r²SCAN+rVV10 differs by 1% on 7 energies (of 339 meV per formula unit on average).", "In undoped crystals, on 33 energies (of 350 meV per formula unit on average), the differences from the RPA are 3% for r²SCAN+rVV10, 5% for r²SCAN, 9% for PBEsol, 6% for LDA and 4% for HSE06.", "A doped cell's stress-free phases are searched twice, the second time harder. So a lower form may remain.", "Another quasi-random arrangement of the dopants changed 36 energies between phases by 5% on average, and 27 meV per formula unit at most."], "energy_over_the_wurtzite_phase_meV_per_formula_unit": {"layered hexagonal (held flat)": {"r²SCAN+rVV10": 134.7, "r²SCAN": 143.9, "PBEsol": 101.2, "LDA": 95.0, "HSE06": 134.3, "methods_agree_on_the_sign": "yes"}}, "lowest_of_these": {"r²SCAN+rVV10": "wurtzite", "r²SCAN": "wurtzite", "PBEsol": "wurtzite", "LDA": "wurtzite", "HSE06": "wurtzite"}, "changes": {"from": "AlN with Sc on 16.7% of the cation sites, as a (0001) film at 0% biaxial strain", "the layered hexagonal (held flat) phase's energy over the wurtzite phase's, in meV per formula unit": {"r²SCAN+rVV10": -195.6, "r²SCAN": -193.6, "PBEsol": -187.3, "LDA": -194.0, "HSE06": -192.9, "methods_agree_on_the_sign": "yes"}, "the wurtzite phase's gap, in eV": {"r²SCAN+rVV10": -0.62, "r²SCAN": -0.6, "PBEsol": -0.62, "LDA": -0.64, "HSE06": -0.6, "methods_agree_on_the_sign": "yes"}, "the wurtzite phase's last filled and first empty levels, in eV": {"HSE06": [0.45, -0.15]}}, "phases": {"wurtzite": {"search": "PET-MAD relaxed 17 starts, of which 17 kept this phase, and r²SCAN+rVV10 refined 1.", "r²SCAN+rVV10": {"a_A": 3.275, "c_A": 4.85, "c_over_a": 1.481, "mean_u": 0.4008, "least_and_most_buckling_of_a_column_A": [0.23, 0.53], "volume_per_cation_site_A3": 22.53, "by_element": {"Al": {"coordination": 4.0, "bond_A": 1.922, "bader_charge_e": 2.49}, "Sc": {"coordination": 4.1, "bond_A": 2.099, "bader_charge_e": 1.9}, "N": {"coordination": 3.9, "bond_A": 1.94, "bader_charge_e": -2.4}}, "mean_stress_in_the_plane_GPa": 10.2}, "r²SCAN": {"a_A": 3.279, "c_A": 4.866}, "PBEsol": {"a_A": 3.283, "c_A": 4.834}, "LDA": {"a_A": 3.258, "c_A": 4.786}, "gap_eV": {"r²SCAN+rVV10": 3.64, "r²SCAN": 3.68, "PBEsol": 3.12, "LDA": 3.08, "HSE06": 4.56}}, "layered hexagonal (held flat)": {"r²SCAN+rVV10": {"a_A": 3.275, "c_A": 4.31, "c_over_a": 1.316, "mean_u": 0.5, "least_and_most_buckling_of_a_column_A": [0.0, 0.0], "volume_per_cation_site_A3": 20.02, "by_element": {"Al": {"coordination": 4.2, "bond_A": 1.914, "bader_charge_e": 2.52}, "Sc": {"coordination": 4.7, "bond_A": 2.067, "bader_charge_e": 1.87}, "N": {"coordination": 4.2, "bond_A": 1.934, "bader_charge_e": -2.41}}, "mean_stress_in_the_plane_GPa": -12.0}, "r²SCAN": {"a_A": 3.279, "c_A": 4.32}, "PBEsol": {"a_A": 3.283, "c_A": 4.305}, "LDA": {"a_A": 3.258, "c_A": 4.26}, "gap_eV": {"r²SCAN+rVV10": 2.42, "r²SCAN": 2.44, "PBEsol": 2.0, "LDA": 1.95, "HSE06": 3.28}, "last_filled_and_first_empty_levels'_shifts_from_the_wurtzite_phase_eV": {"HSE06": [1.02, -0.26]}}}, "r²SCAN+rVV10_structure_of_the_wurtzite_phase": {"cell_A": [[9.826, 0.0, 0.0], [0.0, 11.347, 0.0], [0.0, 0.0, 9.699]], "fractional_positions": {"Al": "0.0022 0.0009 0.0019; 0.1642 0.2478 0.0002; 0.9990 0.1632 0.2525; 0.1607 0.4103 0.2505; 0.9951 0.0006 0.5030; 0.1604 0.2497 0.5030; 0.9984 0.1666 0.7512; 0.1621 0.4123 0.7530; 0.0064 0.5033 0.9993; 0.1606 0.7539 0.0010; 0.0031 0.6711 0.2534; 0.1579 0.9200 0.2505; 0.9956 0.4987 0.5049; 0.1575 0.7553 0.5034; 0.9971 0.6674 0.7508; 0.1618 0.9211 0.7536; 0.3295 0.9998 0.0058; 0.4996 0.2507 0.0033; 0.3304 0.1718 0.2492; 0.5039 0.4059 0.2557; 0.5037 0.2440 0.5003; 0.3310 0.1619 0.7534; 0.3318 0.4926 0.0092; 0.4974 0.7532 0.9986; 0.5054 0.9226 0.2533; 0.5088 0.7534 0.5051; 0.4978 0.9187 0.7500; 0.8345 0.2486 0.9998; 0.6690 0.1616 0.2536; 0.6731 0.9987 0.5065; 0.8339 0.2503 0.5032; 0.6685 0.1674 0.7496; 0.8381 0.4180 0.7563; 0.6628 0.4980 0.9975; 0.8429 0.7509 0.0016; 0.8371 0.9193 0.2534; 0.6759 0.5011 0.5061; 0.8344 0.7500 0.5032; 0.6748 0.6711 0.7555; 0.8403 0.9148 0.7504", "Sc": "0.3311 0.0008 0.4863; 0.5010 0.4114 0.7378; 0.3296 0.6721 0.2370; 0.3283 0.4962 0.4808; 0.3296 0.6688 0.7420; 0.6684 0.0000 0.9867; 0.8367 0.4143 0.2381; 0.6685 0.6698 0.2386", "N": "0.9987 0.0030 0.1974; 0.1613 0.2472 0.1957; 0.9973 0.1646 0.4497; 0.1451 0.4082 0.4446; 0.9988 0.0035 0.6985; 0.1645 0.2470 0.7004; 0.9991 0.1658 0.9467; 0.1669 0.4135 0.9502; 0.0156 0.5105 0.1932; 0.1533 0.7616 0.1951; 0.9986 0.6644 0.4505; 0.1484 0.9139 0.4446; 0.0007 0.4999 0.7027; 0.1502 0.7600 0.6992; 0.0020 0.6658 0.9456; 0.1661 0.9194 0.9507; 0.3314 0.0029 0.2091; 0.5023 0.2436 0.2003; 0.3304 0.1831 0.4439; 0.5187 0.4087 0.4573; 0.3292 0.9980 0.7019; 0.4985 0.2310 0.6945; 0.3325 0.1658 0.9519; 0.4958 0.4154 0.9538; 0.3337 0.4819 0.2138; 0.4997 0.7675 0.1920; 0.3327 0.6835 0.4620; 0.5167 0.9142 0.4496; 0.3187 0.4925 0.6943; 0.5153 0.7562 0.7017; 0.3299 0.6625 0.9694; 0.4844 0.9134 0.9447; 0.6700 0.9998 0.2024; 0.8337 0.2349 0.1952; 0.6704 0.1630 0.4514; 0.8342 0.4158 0.4546; 0.6712 0.9996 0.7089; 0.8338 0.2522 0.7004; 0.6663 0.1812 0.9438; 0.8372 0.4178 0.9574; 0.6531 0.4921 0.1917; 0.8485 0.7583 0.1965; 0.6696 0.6654 0.4550; 0.8341 0.9158 0.4516; 0.6822 0.5080 0.7042; 0.8360 0.7514 0.6993; 0.6692 0.6689 0.9567; 0.8497 0.9103 0.9444"}}, "run_times": ["one phase's search with PET-MAD, and its r²SCAN+rVV10 relaxations in our DFT code (96 atoms): 142 s on 4 vCPUs (AMD EPYC).", "one phase's search with PET-MAD, and its r²SCAN+rVV10 relaxations in our DFT code (96 atoms): 111 s on 8 vCPUs (AMD EPYC).", "one phase's r²SCAN+rVV10 relaxations in our DFT code as a clamped film, with starts and steps from PET-MAD (96 atoms): 155 s on 4 vCPUs (AMD EPYC).", "one route's r²SCAN+rVV10 relaxations and elastic bands in our DFT code, with starts and steps from PET-MAD (96 atoms): 595 s on 8 vCPUs (AMD EPYC).", "r²SCAN+rVV10 single points in our DFT code, with a search for lower electronic states and Bader charges (96 atoms): 194 s on 16 vCPUs (AMD EPYC).", "the phases, bands and saddle relaxed again in r²SCAN, in our DFT code, with steps from PET-MAD (96 atoms): 438 s on 8 vCPUs (AMD EPYC).", "r²SCAN single points in our DFT code, with a search for lower electronic states (96 atoms): 88 s on 16 vCPUs (AMD EPYC).", "the phases, bands and saddle relaxed again in PBEsol, in our DFT code, with steps from PET-MAD (96 atoms): 317 s on 8 vCPUs (AMD EPYC).", "PBEsol single points in our DFT code, with a search for lower electronic states (96 atoms): 31 s on 16 vCPUs (AMD EPYC).", "the phases, bands and saddle relaxed again in LDA, in our DFT code, with steps from PET-MAD (96 atoms): 319 s on 8 vCPUs (AMD EPYC).", "LDA single points in our DFT code, with a search for lower electronic states (96 atoms): 27 s on 16 vCPUs (AMD EPYC).", "HSE06 single points in our DFT code, with a search for lower electronic states (96 atoms): 27 s on one H200."]}